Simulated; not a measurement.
{"formula": "Na2HfTe3O12", "space_group": "R-3m", "property": "Bader charges", "method": {"name": "r²SCAN, with Bader's analysis of the density", "program": "our DFT code", "known_error": "In our tests on over 100 crystals, our DFT code's and VASP's mean charges of an element differed by 0.01 e in the median, and by about 0.3 e at most, in perchlorates, where our DFT code's match a calculation with all the electrons."}, "notes": ["A Bader charge is not an oxidation state: in a salt it's usually smaller, and in an alloy it also counts how the atoms share the space.", "Our own script averages the atoms' charges, and gives any maximum of the density on a bond between two like atoms of a non-metal or metalloid to those atoms.", "The values leave out spin–orbit coupling.", "The remaining notes are on the crystal's structure and ground state.", "The gap in r²SCAN is typically 20 to 30% too narrow, by our tests."], "values": {"mean_charges_e": {"Na": 0.93, "Hf": 2.78, "Te": 3.52, "O": -1.27}, "mean_basin_volumes_Å3": {"Na": 9.8, "Hf": 9.9, "Te": 8.3, "O": 15.7}}, "structure": {"cell": {"a": 7.215, "c": 18.122}, "sites": [["Na", "6c", 0, 0, 0.3083], ["Hf", "3a", 0, 0, 0], ["Te", "9d", 0.5, 0, 0.5], ["O", "18h", 0.1281, 0.8719, 0.1909], ["O", "18h", 0.1351, 0.8649, 0.9346]], "relaxed_in": "r²SCAN", "starting_structure": "a calculated one from the Alexandria database"}, "ground_state": {"method": "r²SCAN", "program": "our DFT code", "energy_above_hull_meV_per_atom": 29, "magnetic_order": "none"}, "notes_on_the_results": {"notes": ["The basins leave out 11% of the cell, where the density is under 0.001 electrons per bohr³."]}, "run_times": {"this_property": ["Our DFT code, r²SCAN single point with Bader charges (18 atoms, 5×5×5 k-mesh): 36 s on 4 vCPUs (Intel Xeon)."]}}